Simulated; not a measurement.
{"material": "amorphous SiO₂/largely crystalline HfO₂ with an oxide layer of 75% La and 25% Tc", "family": "dipole layers between amorphous silica and largely crystalline hafnia", "design": {"dopant": "La", "codopant": "Tc", "share": 25}, "added_cations_1e14_per_cm2": {"La": 5.44, "Tc": 1.81}, "method": "Learned potentials made this structure. NEP89 quenched the two films, and PET-MAD relaxed them, and then, with every mass set to 25 u, melted the middle of the stack at 5000 K, held it at 3200 K for 4.5 ps, cooled it to 1400 K in 9 ps and then to 100 K, and relaxed it. r²SCAN at 500 eV (PAW, Γ point, dipole correction) then relaxed it for up to 12 steps, towards 0.12 eV/Å. Atoms tagged 0 stayed where the potentials put them, and those tagged 2 moved as one body. The undoped stacks' and crystalline oxides' values were calculated beforehand in the DFT code, with the same PAW files. A threshold shift is the vacuum step of a blank, which is the same stack with a layer of HfO₂, less this stack's. In trials with Tc alone, no chain of bonds joined the silica to the hafnia in 8 of 11 cells. The shift of such a cell is that of two separate faces with the oxide between them, and not of a bonded gate stack.", "check_against_measurements": "This method missed its check: for six elements, differences between mean shifts were 0.32 V off, where 0.25 was allowed and predicting no change gives 0.44. That supports a large change's direction, and not its size. The other quantities are unchecked. No measured shift was compared for Tc.", "limits": "There is no silicon channel, gate metal or fixed charge, and the layer was put at the interface by hand. The potentials have no explicit long-range electrostatics. PET-MAD's energies favour large dipoles more than r²SCAN's do, so it probably exaggerates differences between layers. The slab's free faces can set its gap. The melt's height is fixed by an assumed volume for each oxide, which the added thickness mostly repeats.", "note": "This is one small glass. Its step scatters from glass to glass by 0.6 to 1.2 V, depending on the layer, so only the mean of many is a prediction. A state's shares are as the DFT code divides it among the atoms, and another division would give other shares.", "zero_of_the_shifts": "The blank only adds HfO₂ to HfO₂, which should shift nothing, yet its vacuum step lies 0.26 ± 0.05 V from that of the stack with no layer, for an unknown cause. So the zero of these shifts is unsure by about that much, and those from the blank were mostly more negative than the measured ones.", "threshold_shift_of_all_cells_V": {"mean": -0.511, "standard_error": 0.071, "cells": 113, "mean_from_the_stack_with_no_layer": -0.247}, "r2SCAN": {"vacuum_step_hafnia_less_silica_eV": 0.383, "slab_gap_eV": 1.228, "highest_filled_state_shares": {"O": 0.94, "Si": 0.0, "Hf": 0.04, "La": 0.02, "Tc": 0.0}, "lowest_empty_state_shares": {"O": 0.5, "Si": 0.0, "Hf": 0.01, "La": 0.02, "Tc": 0.48}, "threshold_shift_V": -1.778, "largest_force_left_eV_per_angstrom": 0.342, "dopants": {"La": {"effective_coordination_number": 4.67, "oxygen_bond_angstrom": 2.379, "share_of_its_oxygens_on_Si": 0.29, "share_of_its_oxygens_on_Hf": 0.58}, "Tc": {"effective_coordination_number": 3.97, "oxygen_bond_angstrom": 1.716, "share_of_its_oxygens_on_Si": 0.0, "share_of_its_oxygens_on_Hf": 0.12}}, "Si_O_Si_bridges": 43, "oxygens_on_one_Si": 9, "O_O_bonds": 0}, "structure_from_the_learned_potentials": {"cell_angstrom": [10.5, 10.5, 30.0], "elements": "O O Si O Si O O O O O Si Si O O O O O O O Si O O Si O O O O O Si O O O O Si O Si O Si O O Si O O O Si O O O Si O Si Si Si Si Si O O O O O O O O O Si Si Si Si O Si O Si O O O Hf O O O O O O O Hf Hf O O O O O Hf Hf O O O O O O Hf Hf O O Hf O Hf O O Hf Hf O Hf Hf O O Hf O Hf O O Hf O O O O O O Hf O Hf O O Hf O O O Hf O Hf Hf O O Hf Hf O O O O La O O O La O La O Tc O Tc O O La La O O O La O O", "tags": "111011001000011111000100110010101011101010011011010000000011000001111111212212121112222111212211112111111221122112221222212122221122111211222112111111111111111111111111", "positions_angstrom": [[3.596, 3.253, 11.04], [10.18, 4.324, 9.278], [2.295, 0.224, 9.318], [2.556, 7.418, 8.602], [3.326, 1.808, 11.707], [5.996, 2.027, 13.315], [2.048, 0.667, 7.775], [3.734, 3.728, 5.841], [1.153, 9.666, 9.698], [0.396, 8.59, 7.557], [4.088, 7.032, 8.252], [5.14, 9.681, 6.723], [4.251, 5.845, 7.164], [2.902, 9.432, 12.311], [3.659, 9.804, 9.615], [1.638, 2.884, 15.347], [2.198, 4.951, 9.531], [0.227, 7.387, 9.907], [7.866, 5.01, 7.452], [4.957, 4.532, 6.526], [5.914, 10.472, 7.924], [8.259, 0.018, 9.253], [1.022, 4.642, 8.415], [4.654, 8.32, 7.462], [6.917, 1.73, 10.694], [6.699, 8.808, 10.105], [7.579, 8.41, 7.753], [7.849, 2.363, 8.192], [9.963, 3.739, 10.778], [9.134, 9.117, 5.681], [7.093, 8.144, 20.519], [1.551, 3.405, 7.503], [6.988, 4.289, 9.805], [1.189, 8.236, 8.906], [5.842, 9.128, 14.29], [2.445, 4.421, 11.068], [7.202, 6.597, 11.045], [7.139, 3.821, 8.272], [4.367, 4.316, 14.399], [9.204, 5.132, 5.309], [4.537, 5.233, 13.119], [6.347, 9.361, 5.647], [3.873, 10.435, 6.05], [3.188, 5.434, 12.109], [7.395, 9.382, 13.86], [7.524, 7.031, 5.566], [5.904, 4.788, 12.214], [3.014, 1.735, 13.209], [2.306, 0.413, 6.191], [2.309, 1.268, 10.522], [7.704, 5.474, 5.904], [7.001, 9.549, 8.747], [0.225, 5.644, 5.697], [2.143, 3.384, 5.961], [7.676, 8.526, 6.128], [5.615, 3.677, 7.743], [6.231, 4.824, 5.497], [2.024, 1.841, 5.458], [5.002, 6.718, 9.554], [9.45, 2.194, 10.455], [0.423, 7.21, 5.241], [0.58, 5.734, 7.291], [1.295, 9.807, 5.526], [1.266, 4.502, 5.132], [0.193, 8.676, 5.966], [5.918, 7.492, 10.618], [7.189, 4.934, 11.258], [8.152, 1.61, 9.643], [8.114, 8.087, 13.21], [6.367, 1.136, 12.11], [4.741, 0.634, 11.493], [4.007, 9.634, 11.19], [9.114, 6.859, 23.033], [0.268, 8.293, 16.132], [7.364, 9.611, 24.806], [5.617, 8.322, 24.427], [4.02, 0.336, 21.226], [2.118, 4.339, 22.843], [3.464, 9.97, 15.201], [3.868, 1.929, 24.865], [6.637, 4.648, 16.611], [9.254, 7.141, 19.632], [7.154, 7.693, 17.508], [9.12, 3.08, 24.431], [0.366, 0.495, 23.332], [5.622, 4.33, 22.846], [0.37, 1.929, 24.86], [6.452, 1.714, 16.63], [0.33, 5.691, 15.443], [9.374, 2.944, 15.666], [9.115, 8.323, 24.425], [9.223, 8.858, 20.824], [3.861, 9.613, 24.801], [7.365, 7.171, 24.853], [7.529, 0.191, 21.213], [3.598, 3.026, 20.5], [5.576, 0.027, 18.995], [1.903, 8.088, 18.892], [7.366, 5.74, 23.327], [7.336, 6.652, 19.154], [9.169, 9.971, 19.203], [8.661, 1.858, 18.302], [5.711, 9.609, 20.747], [3.803, 5.506, 21.195], [7.165, 3.154, 17.753], [3.863, 7.173, 24.853], [3.866, 4.368, 24.798], [1.878, 4.104, 20.732], [2.094, 9.4, 20.698], [0.362, 9.614, 24.797], [3.864, 5.742, 23.327], [9.062, 4.421, 20.704], [7.249, 5.426, 21.159], [7.37, 1.927, 24.868], [3.867, 0.495, 23.339], [0.368, 4.37, 24.794], [5.4, 4.318, 20.68], [5.62, 9.581, 22.848], [2.117, 6.861, 23.029], [5.62, 3.077, 24.433], [2.119, 1.609, 23.044], [2.358, 0.285, 19.28], [5.616, 6.855, 23.036], [0.205, 0.295, 21.219], [2.114, 9.585, 22.843], [9.118, 4.334, 22.843], [2.119, 3.081, 24.429], [5.619, 1.606, 23.051], [3.956, 8.646, 13.89], [0.144, 2.993, 20.38], [9.117, 1.61, 23.047], [7.368, 0.492, 23.34], [0.352, 5.42, 21.216], [3.991, 7.284, 17.386], [8.751, 4.518, 11.612], [2.115, 8.325, 24.422], [2.177, 5.321, 19.141], [4.114, 1.44, 19.241], [0.365, 5.744, 23.321], [7.371, 4.367, 24.801], [9.11, 9.584, 22.846], [9.201, 1.361, 20.194], [3.59, 6.813, 19.247], [0.366, 7.174, 24.849], [4.924, 8.332, 11.601], [0.44, 0.937, 16.894], [0.22, 7.558, 13.232], [9.266, 8.351, 11.335], [0.542, 3.765, 17.704], [5.446, 5.768, 19.215], [2.486, 7.384, 14.777], [5.649, 6.461, 16.068], [5.709, 2.987, 19.142], [4.425, 2.069, 15.153], [8.186, 10.014, 15.079], [0.355, 2.62, 16.428], [4.812, 6.732, 13.695], [0.746, 7.226, 14.838], [0.92, 3.898, 11.526], [3.981, 8.346, 20.513], [2.331, 9.862, 17.177], [7.684, 10.294, 17.284], [8.452, 4.86, 18.774], [3.568, 1.489, 17.348], [0.549, 8.246, 21.134], [0.311, 6.353, 18.264], [7.305, 10.35, 12.449], [7.958, 2.823, 20.788]]}, "structure_after_r2SCAN": {"cell_angstrom": [10.5, 10.5, 30.0], "elements": "O O Si O Si O O O O O Si Si O O O O O O O Si O O Si O O O O O Si O O O O Si O Si O Si O O Si O O O Si O O O Si O Si Si Si Si Si O O O O O O O O O Si Si Si Si O Si O Si O O O Hf O O O O O O O Hf Hf O O O O O Hf Hf O O O O O O Hf Hf O O Hf O Hf O O Hf Hf O Hf Hf O O Hf O Hf O O Hf O O O O O O Hf O Hf O O Hf O O O Hf O Hf Hf O O Hf Hf O O O O La O O O La O La O Tc O Tc O O La La O O O La O O", "tags": "111011001000011111000100110010101011101010011011010000000011000001111111212212121112222111212211112111111221122112221222212122221122111211222112111111111111111111111111", "positions_angstrom": [[3.572, 3.229, 11.191], [10.185, 4.316, 9.275], [2.307, 0.22, 9.321], [2.556, 7.418, 8.602], [3.294, 1.738, 11.764], [5.82, 2.113, 13.247], [2.048, 0.667, 7.775], [3.734, 3.728, 5.841], [1.149, 9.672, 9.682], [0.396, 8.59, 7.557], [4.088, 7.032, 8.252], [5.14, 9.681, 6.723], [4.251, 5.845, 7.164], [2.854, 9.33, 12.255], [3.657, 9.789, 9.605], [1.28, 2.933, 15.17], [2.222, 4.903, 9.505], [0.208, 7.395, 9.882], [7.866, 5.01, 7.452], [4.957, 4.532, 6.526], [5.914, 10.472, 7.924], [8.254, 0.021, 9.26], [1.022, 4.642, 8.415], [4.654, 8.32, 7.462], [6.862, 1.723, 10.666], [6.673, 8.821, 10.098], [7.579, 8.41, 7.753], [7.849, 2.363, 8.192], [9.965, 3.733, 10.782], [9.134, 9.117, 5.681], [6.272, 7.697, 20.377], [1.551, 3.405, 7.503], [7.011, 4.248, 9.804], [1.189, 8.236, 8.906], [5.59, 9.346, 13.934], [2.45, 4.414, 11.057], [7.241, 6.566, 10.916], [7.139, 3.821, 8.272], [4.121, 4.243, 14.182], [9.204, 5.132, 5.309], [4.51, 5.216, 13.007], [6.347, 9.361, 5.647], [3.873, 10.435, 6.05], [3.228, 5.535, 11.951], [7.217, 9.352, 13.74], [7.524, 7.031, 5.566], [5.91, 4.821, 12.163], [2.893, 1.519, 13.231], [2.306, 0.413, 6.191], [2.317, 1.288, 10.497], [7.704, 5.474, 5.904], [7.001, 9.549, 8.747], [0.225, 5.644, 5.697], [2.143, 3.384, 5.961], [7.676, 8.526, 6.128], [5.615, 3.677, 7.743], [6.231, 4.824, 5.497], [2.024, 1.841, 5.458], [5.052, 6.685, 9.491], [9.434, 2.195, 10.45], [0.423, 7.21, 5.241], [0.58, 5.734, 7.291], [1.295, 9.807, 5.526], [1.266, 4.502, 5.132], [0.193, 8.676, 5.966], [5.943, 7.459, 10.578], [7.217, 4.942, 11.234], [8.123, 1.62, 9.655], [7.866, 8.115, 12.915], [6.309, 1.183, 12.118], [4.712, 0.584, 11.494], [4.0, 9.572, 11.185], [8.377, 6.406, 22.939], [0.094, 7.681, 15.989], [6.628, 9.158, 24.713], [4.88, 7.869, 24.333], [3.279, -0.06, 21.128], [1.382, 3.886, 22.749], [3.191, 9.358, 15.339], [3.131, 1.476, 24.772], [5.491, 3.704, 16.564], [8.385, 6.451, 19.812], [6.479, 7.075, 17.386], [8.384, 2.627, 24.337], [-0.371, 0.042, 23.239], [4.885, 3.877, 22.752], [-0.367, 1.476, 24.766], [5.914, 1.128, 16.632], [-0.04, 5.362, 14.5], [8.999, 2.646, 15.036], [8.378, 7.87, 24.332], [8.371, 8.342, 20.783], [3.125, 9.16, 24.707], [6.629, 6.718, 24.76], [6.834, -0.299, 21.092], [2.839, 2.639, 20.377], [4.809, -0.441, 18.89], [1.291, 7.82, 18.767], [6.629, 5.287, 23.233], [6.519, 6.149, 19.106], [8.508, 9.381, 19.129], [8.049, 1.291, 18.176], [4.941, 9.194, 20.658], [3.064, 5.095, 21.108], [6.503, 2.608, 17.883], [3.126, 6.72, 24.759], [3.129, 3.915, 24.705], [1.136, 3.709, 20.632], [1.321, 9.059, 20.577], [-0.375, 9.161, 24.704], [3.128, 5.289, 23.233], [8.341, 4.031, 20.582], [6.474, 4.928, 21.073], [6.633, 1.474, 24.774], [3.13, 0.042, 23.245], [-0.369, 3.916, 24.7], [4.622, 3.864, 20.628], [4.883, 9.128, 22.754], [1.38, 6.408, 22.935], [4.884, 2.624, 24.34], [1.382, 1.156, 22.951], [1.625, -0.04, 19.157], [4.879, 6.402, 22.943], [-0.419, -0.094, 21.126], [1.377, 9.132, 22.749], [8.382, 3.881, 22.75], [1.382, 2.628, 24.335], [4.882, 1.153, 22.958], [3.844, 8.46, 13.825], [-0.543, 2.613, 20.164], [8.38, 1.156, 22.953], [6.631, 0.039, 23.246], [-0.377, 4.994, 21.141], [3.244, 6.748, 17.326], [8.759, 4.503, 11.616], [1.378, 7.872, 24.328], [1.411, 4.998, 19.087], [3.407, 1.04, 19.163], [-0.372, 5.291, 23.227], [6.634, 3.914, 24.708], [8.373, 9.131, 22.753], [8.588, 0.898, 20.06], [2.88, 6.414, 19.212], [-0.37, 6.72, 24.755], [4.884, 8.228, 11.526], [0.015, 0.985, 16.676], [0.09, 7.787, 13.106], [9.246, 8.522, 11.241], [-0.337, 3.845, 17.262], [4.669, 5.256, 19.092], [2.299, 6.857, 14.451], [4.838, 5.787, 16.135], [5.039, 2.437, 19.224], [4.264, 2.012, 15.221], [7.922, 9.597, 15.139], [-0.142, 2.606, 16.051], [4.834, 6.642, 13.748], [0.574, 6.912, 14.507], [0.924, 3.907, 11.518], [3.248, 7.943, 20.47], [1.671, 9.689, 17.013], [6.968, 9.728, 17.246], [7.54, 4.338, 18.639], [2.991, 1.189, 17.246], [-0.224, 7.82, 20.852], [-0.36, 6.287, 18.41], [7.374, 10.517, 12.499], [7.348, 2.35, 20.589]]}, "run_times": ["melt and quench of 2 cells with the learned potential PET-MAD, 64 runs (168 atoms): 2,134 to 11,784 s each on 4 vCPUs (AMD EPYC, Intel Xeon).", "r²SCAN relaxation, 128 runs (168 atoms): 155 to 1,141 s each on 16 vCPUs (AMD EPYC, Intel Xeon).", "HSE06 single point, 4 runs (168 atoms): 984 to 2,833 s each on 16 vCPUs (AMD EPYC, Intel Xeon)."]}